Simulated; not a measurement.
{"formula": "Zr2Ti3Bi2", "space_group": "C2/m", "property": "Bader charges", "method": {"name": "r²SCAN, with Bader's analysis of the density", "program": "our DFT code", "known_error": "In our tests on over 100 crystals, our DFT code's and VASP's mean charges of an element differed by 0.01 e in the median, and by about 0.3 e at most, in perchlorates, where our DFT code's match a calculation with all the electrons."}, "notes": ["Sites are numbered by element in the order of the structure's list, and are given only where an element's atoms differ by 0.05 e or more.", "A Bader charge is not an oxidation state: in a salt it's usually smaller, and in an alloy it also counts how the atoms share the space.", "Our own script averages the atoms' charges, and gives any maximum of the density on a bond between two like atoms of a non-metal or metalloid to those atoms.", "Electrons between the atoms, as in an electride, count as an atom's unless the density has a maximum there.", "The values leave out spin–orbit coupling.", "The remaining notes are on the crystal's structure and ground state.", "r²SCAN can give a metal moments that are too large, or that the real one lacks, and can choose the wrong order."], "caution": "The crystal's structure or ground state is in some doubt; see the notes after the results.", "values": {"mean_charges_e": {"Zr": 0.68, "Ti": 0.57, "Bi": -1.54}, "charges_of_unlike_sites_e": {"Ti1": 0.75, "Ti2": 0.49}, "mean_basin_volumes_Å3": {"Zr": 20.2, "Ti": 15.8, "Bi": 32.4}}, "structure": {"cell": {"a": 10.845, "b": 3.914, "c": 7.545, "beta": 107.75}, "sites": [["Zr", "4i", 0.4091, 0, 0.2645], ["Ti", "2a", 0, 0, 0], ["Ti", "4i", 0.1227, 0, 0.4416], ["Bi", "4i", 0.3171, 0, 0.8098]], "relaxed_in": "r²SCAN", "starting_structure": "a calculated one from the Alexandria database"}, "ground_state": {"method": "r²SCAN", "program": "our DFT code", "energy_above_hull_meV_per_atom": 78, "magnetic_order": "antiferromagnetic"}, "notes_on_the_results": {"notes": ["The remaining notes are on the crystal's structure and ground state.", "In its magnetic order, a distortion shifts atoms by up to 0.02 Å, which is averaged out in the structure that is given."]}, "run_times": {"this_property": ["Our DFT code, r²SCAN single point with Bader charges (14 atoms, 336 k-points, spin-polarised): 86 s on 16 vCPUs (AMD EPYC)."]}}